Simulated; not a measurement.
{"series": "Guests put into the same voids of amorphous Ti₄₂C₁₇N₄₁, in which only the guest changes", "guest": "Ga", "host": "amorphous Ti₄₂C₁₇N₄₁", "what": "One extra Ga atom, put in turn into each cell's roomiest void and the roomiest that lies 4.5 Å or more from that, and the lowest way that was found out of the place in which it comes to rest. That can be the site of a host atom, which it has pushed away. These are single hops, often uphill or with neighbours moving too, and not a path across the film.", "method": "Plane-wave PAW DFT in our DFT code, in neutral cells at the host's own lattice, with a Gaussian smearing of 0.1 eV and no vibrational terms. r²SCAN relaxed the atoms to about 0.025 eV/Å, and ran climbing-image elastic bands to 0.06, at the one k-point (¼, ¼, ¼) and without the program's default test that a top has only one unstable direction. Its energies are single points with a search for lower electronic states, on a shifted 2×2×2 mesh, with a smooth cutoff centred on 510 eV, and are extrapolated to no smearing. PBEsol and RPBE have the same structures, scaled to the host's volume in that functional, with no relaxation or search of their own, so a very low barrier can come out negative. They start from r²SCAN's state, or for a foreign guest from V to Ni afresh, with a moment on it.", "search": "The learned potential PET-MAD-S 1.6 let the guest fall, up to six times, to any lower state that it found within 2 Å or behind a barrier under 0.3 eV. It then pulled it in up to 16 directions until it rested in a well 2 Å or more away, and relaxed up to six of those paths. r²SCAN ran up to four of the lowest. From r²SCAN's start, another learned potential then made bands to up to 32 points around the guest, and r²SCAN ran up to three of the lowest. Where r²SCAN met a lower start, both searches proposed again from there, for up to six rounds in all. r²SCAN's lowest band from the last start that moves the guest 1.8 Å or more is given, with any that ends in a well preferred. In 1 of the voids a like guest's result pointed to a much lower path or site, so its path, or its whole structure with this guest in its place, was tried too, with more rounds from any lower start. ", "definitions": "The solution energy is the cell's with the guest, less the host's and that of an atom of the guest's element. Where the host relaxed to a lower state once the guest was taken out, that state is the reference (host_settled_by_eV). The barrier is the path's top over its start, and the top over the element is the sum of those two. Any settling of the glass along the path counts in its top and end. Where the guest's resting place includes the chief moves of a still lower state, which the same cell reached once a guest was taken out in another run, that one is the reference (host_settled_in_another_run_by_eV). An element's reference is its crystal, relaxed in each functional: orthorhombic (α) Ga. A rate is (kT/h) exp(−barrier/kT), with that prefactor assumed, for a guest that is already at the start. It ignores the hop back, and so is no rate of diffusion. Neighbours lie within 0.45 Å of the sum of the two covalent radii. Charges and volumes are Bader's, and are null where the program warned of unstable basins at or beside the guest, and for Be, whose charges proved erratic. Moments are Hirshfeld's, and in a host that is otherwise no magnet a small one on the cell alone may be an artefact. atoms_near lists those within 3.6 Å of the guest, by their x, y and z from it in Å. band is at the one k-point, and gives each image's distance of the guest from its start in Å, and its energy in eV. Of the other bands, an unfinished one was usually stopped as too high, so its top is no saddle, and one to no well ends under 0.05 eV below its top. band's_warnings are the program's own codes. estimated_change_at_a_relaxed_volume_eV comes from the pressures and the bulk modulus, and isn't included in any value.", "lab_check": "This missed its check. It rests on three loose measurements of Cu's activation energy, with a mark of 25% on average. The last probably includes the energy of solution, and our mean top over the element is 58% under it. We found no value that we could use for amorphous Ta–N, Ta–Si–N, Ti–Si–N, W–N or a carbide. In 32 scored cases in metallic glasses the same barrier was on average 53% off, and too low in all. So these single hops' barriers and rates shouldn't be taken for those of long-range diffusion. No solution energy was checked.", "known_errors": "Sites differ, so in nitrides and carbides a case's mean solution energy has a standard error of about 0.24 eV (34% of its typical size), and its mean barrier one of 0.23 eV (18%). In other hosts those are 0.16 eV (26%) and 0.18 eV (16%). A missed path leaves a barrier too high, and a missed site leaves a solution energy too high and usually its barrier too low. A settling of the glass that no run exposed counts as binding, and leaves a solution energy too low. The later rounds of the search lowered the first round's top by over 0.1 eV in 161 of 791 voids. In 5% of hops the motion across the top is chiefly the host's, so the barrier of the guest's own step may differ. In 15 cases, a search twice as hard from another seed moved 90 solution energies by a mean of 0.24 eV (31% of their mean size): 22 down and 14 up by over 0.1 eV, and at worst by 2.0. It moved 88 barriers by a mean of 0.29 eV (22% of their mean size): 22 down and 24 up by over 0.1 eV, and at worst by 2.5. It moved those 15 cases' mean barriers by a mean of 0.16 eV (12% of their mean size). Going from the one k-point to the mesh moved 1309 barriers of voids and vacancies by a mean of 0.05 eV (5% of their mean size), and a 3×3×3 mesh then moved 16 voids' barriers by a mean of 0.02 eV (1% of their mean size). VASP's r²SCAN, on the same structures, differed from 23 barriers by a mean of 0.005 eV (0.5% of their mean size). The test of a top's order left 13 voids' barriers unchanged, 12 of them in metallic glasses. Three more, in trial cells of nitrides, gave no comparison, as the repeat found a lower start. No larger cell was tried.", "the_host": {"cells": "3 periodic cells with no surface, chosen from four or five for a low energy and no strong Bragg peak, though so small a cell can be partly ordered or demixed. Learned potentials quenched them from the melt (NEP89, under 1 GPa, at about 100 K/ps; PET-MAD-S 1.6 at about 800 K/ps), with springs to keep hot anions from pairing. The learned PET-MAD-S 1.6 annealed each briefly and kept whichever of 380 or more local disturbances, swaps of unlike atoms among them, lowered it, and r²SCAN relaxed it to about zero stress. Such a glass can still settle further, and a deposited film can be more porous, less pure or crystalline.", "atoms_in_a_cell": {"C": 20, "N": 50, "Ti": 50}, "in_r²SCAN_without_spin": {"density_g_cm3": 4.28, "one_cell's_rough_bulk_modulus_GPa": 150, "states_at_the_Fermi_level_per_eV_and_atom": 0.25, "mean_Bader_charges_e": {"C": -0.75, "N": -1.59, "Ti": 1.89}}}, "over_the_voids": {"solution_energy_eV": {"count": 6, "mean": {"r²SCAN": 0.81, "RPBE": 0.97}, "r²SCAN's_range": [0.24, 1.39], "r²SCAN's_standard_error": 0.19, "methods'_agreement_beyond_0.05_eV": {"on_each_member's_sign": {"agree": 4, "disagree": 2}, "on_each_pair's_order": {"agree": 13, "disagree": 0, "too_close_to_tell": 2}}}, "barrier_eV": {"count": 6, "mean": {"r²SCAN": 0.73, "PBEsol": 0.64, "RPBE": 0.64}, "r²SCAN's_range": [0.43, 1.15], "r²SCAN's_standard_error": 0.1, "methods'_agreement_beyond_0.05_eV": {"on_each_member's_sign": {"agree": 6, "disagree": 0}, "on_each_pair's_order": {"agree": 12, "disagree": 2, "too_close_to_tell": 1}}}, "top_over_the_element_eV": {"count": 6, "mean": {"r²SCAN": 1.55, "PBEsol": 1.05, "RPBE": 1.61}, "r²SCAN's_range": [1.19], "r²SCAN's_standard_error": 0.14, "methods'_agreement_beyond_0.05_eV": {"on_each_member's_sign": {"agree": 6, "disagree": 0}, "on_each_pair's_order": {"agree": 10, "disagree": 3, "too_close_to_tell": 2}}}}, "voids": [{"cell": 1, "solution_energy_eV": {"r²SCAN": 0.42, "PBEsol": -0.07, "RPBE": 0.75}, "barrier_eV": {"r²SCAN": 0.86, "PBEsol": 0.76, "RPBE": 0.74}, "top_over_the_element_eV": {"r²SCAN": 1.28, "PBEsol": 0.69, "RPBE": 1.49}, "end_over_start_eV": {"r²SCAN": 0.47, "PBEsol": 0.58}, "log10_of_the_hop's_rate_per_s": {"100 °C": {"r²SCAN": 1.3, "PBEsol": 2.6, "RPBE": 2.9, "spread": 1.6}, "400 °C": {"r²SCAN": 6.7, "PBEsol": 7.4, "RPBE": 7.6, "spread": 0.9}}, "host_settled_by_eV": {"r²SCAN": 0.23}, "in_r²SCAN": {"start's_distance_from_the_void_Å": 2.5, "at_the_start": {"neighbours": {"C": {"count": 1, "shortest_Å": 2.08, "mean_Å": 2.08}, "N": {"count": 3, "shortest_Å": 1.96, "mean_Å": 2.09}, "Ti": {"count": 5, "shortest_Å": 2.78, "mean_Å": 2.91}}, "charge_e": 1.34, "volume_Å³": 10.6, "moment_μB": 0.0}, "host_atoms_displaced_over_1_Å_at_the_start": {"N": 1, "Ti": 1}, "rise_in_the_cell's_pressure_on_insertion_GPa": -0.39, "estimated_change_at_a_relaxed_volume_eV": {"solution_energy": 0.02, "barrier": -0.01}, "at_the_top": {"neighbours": {"C": {"count": 1, "shortest_Å": 1.98, "mean_Å": 1.98}, "N": {"count": 2, "shortest_Å": 1.94, "mean_Å": 1.96}, "Ti": {"count": 5, "shortest_Å": 2.77, "mean_Å": 3.0}}, "charge_e": 1.25, "volume_Å³": 11.8, "moment_μB": 0.0, "atoms_near": "N 1.56 -0.93 0.69; N -0.05 1.61 1.15; C -0.85 0.73 -1.63; C -1.34 2.02 0.97; N -0.49 -2.31 -1.26; N -2.06 -0.59 1.71; Ti 1.95 0.66 1.85; C -1.79 1.70 -1.40; Ti 0.73 -1.17 -2.52; Ti -1.76 -2.46 0.29; C -2.19 2.14 -0.11; C -0.44 0.48 -3.01; Ti 1.24 -2.86 -0.24; Ti 3.08 -0.38 -0.78; Ti -0.62 -1.48 2.98; N 2.37 0.22 -2.42; N 0.45 0.25 3.45; N -0.56 -3.01 1.69; C -3.16 -0.94 1.29"}, "moving_most_across_the_top": "the guest", "at_the_end": {"neighbours": {"C": {"count": 1, "shortest_Å": 2.1, "mean_Å": 2.1}, "N": {"count": 2, "shortest_Å": 2.06, "mean_Å": 2.14}, "Ti": {"count": 4, "shortest_Å": 2.59, "mean_Å": 2.83}}, "charge_e": 0.73, "volume_Å³": 14.8, "moment_μB": 0.0}, "jump_Å": 2.48, "neighbours_left_behind": 6, "other_atoms_that_moved_over_1_Å": ["N 1.4"], "band": [[0.0, 0.0], [0.4, 0.43], [1.3, 0.81], [1.9, 0.83], [2.2, 0.75], [2.4, 0.6], [2.5, 0.51]], "other_bands'_tops_eV": ["0.83", "1.79", "1.44 (unfinished)", "1.02 (unfinished)", "1.03 (unfinished)"], "moved_with_spin": false, "rise_in_the_cell's_pressure_from_start_to_top_GPa": 0.19}}, {"cell": 1, "solution_energy_eV": {"r²SCAN": 0.24, "PBEsol": -0.29, "RPBE": 0.4}, "barrier_eV": {"r²SCAN": 1.15, "PBEsol": 1.1, "RPBE": 1.08}, "top_over_the_element_eV": {"r²SCAN": 1.4, "PBEsol": 0.81, "RPBE": 1.48}, "end_over_start_eV": {"r²SCAN": 1.1, "PBEsol": 1.09, "RPBE": 1.12}, "log10_of_the_hop's_rate_per_s": {"100 °C": {"r²SCAN": -2.7, "PBEsol": -1.9, "RPBE": -1.7, "spread": 1.0}, "400 °C": {"r²SCAN": 4.5, "PBEsol": 4.9, "RPBE": 5.0, "spread": 0.5}}, "host_settled_in_another_run_by_eV": {"r²SCAN": 0.27}, "in_r²SCAN": {"start's_distance_from_the_void_Å": 2.4, "at_the_start": {"neighbours": {"C": {"count": 1, "shortest_Å": 2.01, "mean_Å": 2.01}, "N": {"count": 4, "shortest_Å": 1.95, "mean_Å": 2.06}, "Ti": {"count": 4, "shortest_Å": 2.55, "mean_Å": 2.76}}, "charge_e": 1.55, "volume_Å³": 8.8, "moment_μB": 0.0}, "host_atoms_displaced_over_1_Å_at_the_start": {"N": 1, "Ti": 1}, "rise_in_the_cell's_pressure_on_insertion_GPa": 1.21, "estimated_change_at_a_relaxed_volume_eV": {"solution_energy": -0.05, "barrier": 0.01}, "at_the_top": {"neighbours": {"C": {"count": 1, "shortest_Å": 1.96, "mean_Å": 1.96}, "N": {"count": 4, "shortest_Å": 1.93, "mean_Å": 2.16}, "Ti": {"count": 6, "shortest_Å": 2.69, "mean_Å": 2.92}}, "charge_e": 1.42, "volume_Å³": 9.7, "moment_μB": 0.0, "atoms_near": "N -1.23 0.12 1.48; C 1.08 -1.13 -1.18; N 0.59 1.93 -0.03; N 1.91 -0.39 1.30; N 1.60 -0.02 -1.72; C -1.95 0.66 -1.62; Ti -0.89 1.99 1.59; Ti -2.45 -1.10 -0.38; Ti 0.57 -0.66 2.73; N -1.30 -2.69 -0.06; Ti 1.88 1.85 -1.46; Ti 2.15 1.67 1.34; C -1.43 0.17 -2.76; Ti 3.17 -0.44 -0.25; N 0.81 1.76 2.75; N -0.19 -2.41 2.44; Ti 0.52 -3.27 -1.04"}, "moving_most_across_the_top": "the guest", "at_the_end": {"neighbours": {"C": {"count": 1, "shortest_Å": 1.98, "mean_Å": 1.98}, "N": {"count": 3, "shortest_Å": 1.93, "mean_Å": 1.98}, "Ti": {"count": 5, "shortest_Å": 2.6, "mean_Å": 2.89}}, "charge_e": 1.43, "volume_Å³": 10.1, "moment_μB": 0.0}, "jump_Å": 2.5, "neighbours_left_behind": 7, "other_atoms_that_moved_over_1_Å": [], "band": [[0.0, 0.0], [0.3, 0.2], [0.7, 0.9], [1.2, 1.17], [1.5, 1.22], [1.9, 1.09], [2.2, 1.18], [2.5, 1.15]], "band's_warnings": ["neb_end_point"], "other_bands'_tops_eV": ["1.22", "1.39", "0.98 (to no well)", "1.06 (to no well)", "1.66 (to no well)", "1.49 (unfinished)"], "moved_with_spin": false, "rise_in_the_cell's_pressure_from_start_to_top_GPa": -0.18}}, {"cell": 2, "solution_energy_eV": {"r²SCAN": 0.77, "PBEsol": 0.42, "RPBE": 0.94}, "barrier_eV": {"r²SCAN": 0.43, "PBEsol": 0.57, "RPBE": 0.4}, "top_over_the_element_eV": {"r²SCAN": 1.19, "PBEsol": 0.99, "RPBE": 1.34}, "end_over_start_eV": {"r²SCAN": -0.49, "PBEsol": -0.39, "RPBE": -0.43}, "log10_of_the_hop's_rate_per_s": {"100 °C": {"r²SCAN": 7.1, "PBEsol": 5.2, "RPBE": 7.5, "spread": 2.3}, "400 °C": {"r²SCAN": 10.0, "PBEsol": 8.9, "RPBE": 10.1, "spread": 1.2}}, "in_r²SCAN": {"start's_distance_from_the_void_Å": 0.3, "at_the_start": {"neighbours": {"N": {"count": 2, "shortest_Å": 2.09, "mean_Å": 2.16}, "Ti": {"count": 9, "shortest_Å": 2.64, "mean_Å": 3.01}}, "charge_e": 0.28, "volume_Å³": 17.2, "moment_μB": 0.0, "atoms_near": "N -0.35 1.54 1.37; N -1.74 -1.09 0.86; Ti 1.07 -2.21 -0.98; N 1.88 1.90 -0.59; N 1.72 -0.70 -2.16; C -2.82 -0.41 0.30; Ti -1.88 0.43 2.17; N -1.08 2.49 -1.08; Ti -2.49 1.02 -1.28; Ti 1.29 1.10 2.47; Ti -0.06 -0.43 -3.00; Ti 0.29 3.04 0.15; Ti -0.62 -2.26 2.02; Ti 3.10 0.05 -0.57; N 2.81 0.15 1.43; Ti 2.13 -1.68 1.74; N 0.83 -3.12 0.98; N -1.79 0.31 -2.86; C -0.33 -0.31 3.39; C 0.88 -0.99 3.17"}, "host_atoms_displaced_over_1_Å_at_the_start": {}, "rise_in_the_cell's_pressure_on_insertion_GPa": 0.65, "estimated_change_at_a_relaxed_volume_eV": {"solution_energy": -0.01, "barrier": -0.06}, "at_the_top": {"neighbours": {"C": {"count": 1, "shortest_Å": 2.31, "mean_Å": 2.31}, "N": {"count": 1, "shortest_Å": 1.89, "mean_Å": 1.89}, "Ti": {"count": 4, "shortest_Å": 2.53, "mean_Å": 2.72}}, "charge_e": 0.36, "volume_Å³": 18.2, "moment_μB": 0.0, "atoms_near": "N -0.98 -0.17 1.60; C -2.01 0.61 0.95; Ti 2.00 -1.46 -0.49; Ti 0.77 0.40 -2.43; N -0.97 1.15 -2.21; Ti -1.74 2.01 -0.70; N -2.16 -1.54 -1.40; N 2.56 0.13 -1.60; Ti 0.18 -1.39 2.70; N 1.64 -2.24 1.59; Ti -1.02 1.42 2.82; N -1.19 -2.72 1.56; N -0.30 3.38 -0.36; N 1.08 -3.12 -1.01; N -0.03 -1.35 -3.19; N 0.42 2.71 2.30"}, "moving_most_across_the_top": "the guest", "at_the_end": {"neighbours": {"C": {"count": 1, "shortest_Å": 2.38, "mean_Å": 2.38}, "N": {"count": 2, "shortest_Å": 1.95, "mean_Å": 1.99}, "Ti": {"count": 6, "shortest_Å": 2.61, "mean_Å": 2.89}}, "charge_e": 0.74, "volume_Å³": 14.3, "moment_μB": 0.0, "cell's_moment_μB": 0.8}, "jump_Å": 2.35, "neighbours_left_behind": 7, "other_atoms_that_moved_over_1_Å": [], "band": [[0.0, 0.0], [0.1, 0.06], [0.3, 0.15], [0.6, 0.13], [1.0, 0.31], [1.4, 0.48], [1.8, 0.21], [2.1, -0.31], [2.4, -0.44]], "other_bands'_tops_eV": ["0.48", "0.48", "1.92 (unfinished)", "3.40 (unfinished)"], "moved_with_spin": false, "rise_in_the_cell's_pressure_from_start_to_top_GPa": 1.0}}, {"cell": 2, "solution_energy_eV": {"r²SCAN": 0.76, "PBEsol": 0.26, "RPBE": 0.97}, "barrier_eV": {"r²SCAN": 0.73, "PBEsol": 0.66, "RPBE": 0.72}, "top_over_the_element_eV": {"r²SCAN": 1.48, "PBEsol": 0.93, "RPBE": 1.68}, "end_over_start_eV": {"r²SCAN": -0.31, "PBEsol": -0.19, "RPBE": -0.06}, "log10_of_the_hop's_rate_per_s": {"100 °C": {"r²SCAN": 3.1, "PBEsol": 3.9, "RPBE": 3.2, "spread": 0.8}, "400 °C": {"r²SCAN": 7.7, "PBEsol": 8.2, "RPBE": 7.8, "spread": 0.5}}, "in_r²SCAN": {"start's_distance_from_the_void_Å": 0.6, "at_the_start": {"neighbours": {"N": {"count": 2, "shortest_Å": 1.97, "mean_Å": 2.02}, "Ti": {"count": 6, "shortest_Å": 2.81, "mean_Å": 2.99}}, "charge_e": 0.65, "volume_Å³": 15.7, "moment_μB": 0.0, "atoms_near": "N -1.45 0.92 -0.96; N 1.47 1.00 -1.05; N 1.10 1.60 1.79; Ti 2.56 0.13 1.15; N 0.14 -1.78 -2.34; C -2.50 1.55 -0.27; Ti -2.61 -1.19 0.90; Ti 2.07 -0.74 -2.06; N -1.71 -0.24 2.48; Ti 1.30 2.74 0.01; Ti -1.45 -0.63 -2.60; Ti -0.83 -2.85 -0.77; N -2.46 -1.50 -1.07; N 1.53 -1.09 2.51; Ti 0.29 0.58 3.23; Ti -0.42 -1.90 2.75; C 2.91 -1.77 -0.11; Ti 0.95 1.87 -2.82; C -1.40 -3.00 1.23; C -0.01 -3.39 1.19"}, "host_atoms_displaced_over_1_Å_at_the_start": {}, "rise_in_the_cell's_pressure_on_insertion_GPa": -0.04, "estimated_change_at_a_relaxed_volume_eV": {"solution_energy": 0.0, "barrier": 0.0}, "at_the_top": {"neighbours": {"C": {"count": 2, "shortest_Å": 2.22, "mean_Å": 2.28}, "N": {"count": 2, "shortest_Å": 2.03, "mean_Å": 2.11}, "Ti": {"count": 3, "shortest_Å": 2.75, "mean_Å": 2.76}}, "charge_e": 0.96, "volume_Å³": 13.4, "moment_μB": 0.0}, "moving_most_across_the_top": "the guest", "at_the_end": {"neighbours": {"N": {"count": 4, "shortest_Å": 1.95, "mean_Å": 1.97}, "Ti": {"count": 6, "shortest_Å": 2.76, "mean_Å": 3.0}}, "charge_e": 1.59, "volume_Å³": 9.6, "moment_μB": 0.0}, "jump_Å": 3.87, "neighbours_left_behind": 7, "other_atoms_that_moved_over_1_Å": [], "band": [[0.0, 0.0], [0.6, 0.36], [1.2, 0.7], [1.8, 0.61], [2.3, 0.73], [3.0, 0.37], [3.6, 0.03], [3.9, -0.31]], "other_bands'_tops_eV": ["0.73", "1.29 (unfinished)", "3.43 (unfinished)"], "moved_with_spin": false, "rise_in_the_cell's_pressure_from_start_to_top_GPa": 0.04}}, {"cell": 3, "solution_energy_eV": {"PBEsol": 1.01, "RPBE": 1.37}, "barrier_eV": {"PBEsol": 0.5, "RPBE": 0.54}, "top_over_the_element_eV": {"PBEsol": 1.5, "RPBE": 1.91}, "end_over_start_eV": {"PBEsol": -0.47, "RPBE": -0.27}, "log10_of_the_hop's_rate_per_s": {"100 °C": {"r²SCAN": 3.9, "PBEsol": 6.2, "RPBE": 5.5, "spread": 2.3}, "400 °C": {"r²SCAN": 8.1, "PBEsol": 9.4, "RPBE": 9.1, "spread": 1.3}}, "in_r²SCAN": {"start's_distance_from_the_void_Å": 0.3, "at_the_start": {"neighbours": {"C": {"count": 1, "shortest_Å": 2.2, "mean_Å": 2.2}, "N": {"count": 2, "shortest_Å": 2.03, "mean_Å": 2.2}, "Ti": {"count": 7, "shortest_Å": 2.59, "mean_Å": 2.88}}, "charge_e": 0.38, "volume_Å³": 15.6, "moment_μB": 0.0, "cell's_moment_μB": 0.6, "atoms_near": "N -0.95 -1.27 -1.27; C 1.87 0.62 -0.97; N -1.43 -1.20 1.47; N 1.21 0.58 -2.11; Ti -1.46 1.13 1.82; Ti 0.43 -1.11 2.46; Ti -2.71 -0.55 -0.74; Ti -0.64 -2.83 0.15; Ti 0.75 -1.43 -2.46; Ti 2.45 -1.61 0.47; N 2.21 -0.25 2.05; N -2.85 1.10 0.32; Ti 2.82 1.16 0.70; N 1.07 -2.85 1.18; N -1.07 2.93 1.14; Ti 1.25 2.88 -1.26; N 2.05 -2.33 -1.37; N -0.63 2.77 -1.85; Ti -2.25 2.72 -0.69"}, "host_atoms_displaced_over_1_Å_at_the_start": {}, "rise_in_the_cell's_pressure_on_insertion_GPa": 1.1, "estimated_change_at_a_relaxed_volume_eV": {"solution_energy": -0.03, "barrier": -0.04}, "at_the_top": {"neighbours": {"C": {"count": 1, "shortest_Å": 2.37, "mean_Å": 2.37}, "N": {"count": 2, "shortest_Å": 1.99, "mean_Å": 2.1}, "Ti": {"count": 6, "shortest_Å": 2.59, "mean_Å": 2.86}}, "charge_e": 0.42, "volume_Å³": 16.7, "moment_μB": 0.0, "cell's_moment_μB": 0.2}, "moving_most_across_the_top": "the guest", "at_the_end": {"neighbours": {"C": {"count": 1, "shortest_Å": 1.99, "mean_Å": 1.99}, "N": {"count": 2, "shortest_Å": 1.93, "mean_Å": 1.98}, "Ti": {"count": 6, "shortest_Å": 2.55, "mean_Å": 2.78}}, "charge_e": 0.85, "volume_Å³": 11.8, "moment_μB": 0.0}, "jump_Å": 4.55, "neighbours_left_behind": 10, "other_atoms_that_moved_over_1_Å": [], "band": [[0.0, 0.0], [0.8, 0.2], [1.3, 0.17], [1.5, 0.67], [2.4, 0.48], [3.0, 0.27], [3.1, 0.12], [4.0, 0.16], [4.0, 0.06], [4.2, -0.09], [4.5, -0.4]], "other_bands'_tops_eV": ["0.82", "1.10", "1.27 (unfinished)", "1.27 (unfinished)", "1.53 (unfinished)"], "moved_with_spin": false, "rise_in_the_cell's_pressure_from_start_to_top_GPa": 0.52}}, {"cell": 3, "took_the_site_of_a_host_atom": "Ti", "solution_energy_eV": {"r²SCAN": 1.39, "PBEsol": 1.1, "RPBE": 1.41}, "barrier_eV": {"r²SCAN": 0.55, "PBEsol": 0.26, "RPBE": 0.38}, "top_over_the_element_eV": {"r²SCAN": 1.94, "PBEsol": 1.36, "RPBE": 1.78}, "end_over_start_eV": {"r²SCAN": 0.15, "PBEsol": 0.03, "RPBE": 0.09}, "log10_of_the_hop's_rate_per_s": {"100 °C": {"r²SCAN": 5.5, "PBEsol": 9.4, "RPBE": 7.8, "spread": 3.9}, "400 °C": {"r²SCAN": 9.0, "PBEsol": 11.2, "RPBE": 10.3, "spread": 2.2}}, "in_r²SCAN": {"start's_distance_from_the_void_Å": 2.5, "at_the_start": {"neighbours": {"C": {"count": 1, "shortest_Å": 2.25, "mean_Å": 2.25}, "N": {"count": 2, "shortest_Å": 2.04, "mean_Å": 2.05}, "Ti": {"count": 3, "shortest_Å": 2.7, "mean_Å": 3.04}}, "charge_e": 0.91, "volume_Å³": 14.7, "moment_μB": 0.0, "atoms_near": "N 1.64 0.84 -0.88; N 0.28 -0.72 1.90; C -1.80 1.33 0.22; Ti -0.99 -1.49 -2.03; N 0.85 -2.16 -1.63; N -1.09 0.30 -2.61; C -0.76 -0.46 2.72; N -2.50 0.87 1.28; Ti 0.48 1.28 -2.89; Ti 2.32 -0.93 -2.03; Ti -1.15 2.32 2.06; Ti 1.49 3.03 -0.35; Ti 0.02 -2.76 2.08; N 2.01 -2.55 1.17; N -2.45 -2.16 -1.13; Ti 3.37 0.95 0.22; N 0.23 2.94 -1.92; N -0.87 0.74 3.40"}, "host_atoms_displaced_over_1_Å_at_the_start": {"N": 1, "Ti": 2}, "rise_in_the_cell's_pressure_on_insertion_GPa": 1.75, "estimated_change_at_a_relaxed_volume_eV": {"solution_energy": -0.08, "barrier": 0.01}, "at_the_top": {"neighbours": {"N": {"count": 3, "shortest_Å": 2.01, "mean_Å": 2.16}, "Ti": {"count": 4, "shortest_Å": 2.64, "mean_Å": 3.01}}, "charge_e": 0.88, "volume_Å³": 16.3, "moment_μB": 0.0, "atoms_near": "N -0.12 0.10 2.00; N 0.45 -0.86 -1.96; N 1.58 -1.42 0.82; N 1.38 1.81 -1.14; Ti -1.45 -0.44 -2.16; C -1.19 0.55 2.68; Ti -0.73 -1.94 2.27; N -0.61 -2.94 0.62; Ti 2.00 0.19 -2.33; C 2.06 -2.47 0.15; Ti 1.90 -0.37 2.62; N -2.92 -1.11 -1.22; N -1.60 1.33 -2.73; Ti 3.01 1.85 0.06; C -2.45 2.55 0.00; C -2.75 -1.35 1.83; N -2.85 1.90 1.06"}, "moving_most_across_the_top": "the guest", "at_the_end": {"neighbours": {"N": {"count": 4, "shortest_Å": 1.89, "mean_Å": 1.93}, "Ti": {"count": 6, "shortest_Å": 2.69, "mean_Å": 3.06}}, "charge_e": 1.68, "volume_Å³": 9.8, "moment_μB": 0.0}, "jump_Å": 2.05, "neighbours_left_behind": 3, "other_atoms_that_moved_over_1_Å": ["Ti 1.1"], "band": [[0.0, 0.0], [0.1, 0.3], [0.1, 0.29], [0.6, 0.38], [1.1, 0.59], [1.9, 0.43], [2.0, 0.19]], "other_bands'_tops_eV": ["0.59", "0.66", "4.88 (unfinished)"], "moved_with_spin": false, "rise_in_the_cell's_pressure_from_start_to_top_GPa": -0.13}}], "run_times": ["a search for paths on the learned potential PET-MAD-S 1.6 (121 atoms): 4,676 s on 16 vCPUs (AMD EPYC).", "r²SCAN relaxations and elastic bands in our DFT code, for a guest in a void, 23 runs (121 atoms): 25 to 211 s each on one H100.", "searches for saddles and their ends with a learned potential, and not DFT, 10 runs (121 atoms): 34 to 173 s each on one shared H100.", "a search for paths on the learned potential PET-MAD-S 1.6, 6 runs (121 atoms): 997 to 2,947 s each on 4 vCPUs (AMD EPYC).", "searches for lower electronic states, and single points in r²SCAN, PBEsol and RPBE, in our DFT code, 7 runs (120 to 121 atoms): 27 to 128 s each on one H100.", "r²SCAN relaxation of an element's crystal in our DFT code (4 atoms): 23 s on 8 vCPUs (AMD EPYC).", "PBEsol relaxation of an element's crystal in our DFT code (4 atoms): 18 s on 8 vCPUs (AMD EPYC).", "RPBE relaxation of an element's crystal in our DFT code (4 atoms): 18 s on 8 vCPUs (AMD EPYC).", "searches for lower electronic states, and single points in r²SCAN, PBEsol and RPBE, in our DFT code, 3 runs (120 atoms): 31 to 37 s each on one H200."]}